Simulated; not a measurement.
{"formula": "C14H20N2O3", "space_group": "C2", "property": "effective masses", "method": {"name": "r²SCAN+rVV10 without spin–orbit coupling or phonons, as the bare bands' conductivity masses, averaged over each edge's carriers at 300 K", "program": "The DFT code and BoltzTraP2 26.3.1"}, "notes": ["A carrier's mass is the harmonic mean over directions.", "The distance to the next band is the least at one k-point, among the states within 0.1 eV of the edge.", "A density-of-states mass gives the effective density of states at 300 K, and can lie under the conductivity mass where a band isn't parabolic.", "Values are capped at 50 mₑ. A heavier mass is only rough, and the interpolation's noise can make it far too light.", "Coordinates of k are in the reciprocal axes of the conventional cell.", "The remaining notes are on the crystal's structure and ground state.", "In a crystal of molecules, the gap in r²SCAN+rVV10 was typically 35 to 45% narrower than by G₀W₀ in our tests."], "values": {"electron_mass_mₑ": 7.5, "electron_masses_by_direction_mₑ": {"along b": 2.6, "at 2° from the normal to the ab plane": "over 50", "at 2° from a": "over 50"}, "electron_density_of_states_mass_mₑ": 9.0, "effective_density_of_conduction_states_at_300_K_per_cm3": 6.8e+20, "conduction_bottom_at": "zone-boundary point k = (0.5, 0.5, −0.5)", "distance_to_the_next_conduction_band_eV": 0.02, "hole_mass_mₑ": 7.3, "hole_masses_by_direction_mₑ": {"along b": 2.7, "along a": 32, "normal to the ab plane": "over 50"}, "hole_density_of_states_mass_mₑ": 6.2, "effective_density_of_valence_states_at_300_K_per_cm3": 3.8e+20, "valence_top_at": "zone-boundary point k = (1, 0, −0.5)", "distance_to_the_next_valence_band_eV": 0.02}, "structure": {"cell": {"a": 14.151, "b": 5.055, "c": 18.111, "beta": 105.34}, "sites": [["C", "4c", 0.0743, 0, 0.1235], ["C", "4c", 0.089, 0.428, 0.7129], ["C", "4c", 0.0951, 0.4377, 0.7906], ["C", "4c", 0.089, 0.9405, 0.2648], ["C", "4c", 0.1071, 0.8824, 0.4075], ["C", "4c", 0.1227, 0.8452, 0.1962], ["C", "4c", 0.1213, 0.9455, 0.0597], ["C", "4c", 0.1334, 0.78, 0.3364], ["C", "4c", 0.1347, 0.6216, 0.6795], ["C", "4c", 0.1338, 0.7903, 0.5505], ["C", "4c", 0.146, 0.6409, 0.8357], ["C", "4c", 0.1413, 0.6899, 0.4737], ["C", "4c", 0.1871, 0.8241, 0.7249], ["C", "4c", 0.192, 0.8326, 0.8025], ["H", "4c", -0.0034, 0.9469, 0.1035], ["H", "4c", 0.009, 0.9296, 0.2518], ["H", "4c", 0.0279, 0.913, 0.3958], ["H", "4c", 0.0501, 0.2684, 0.6776], ["H", "4c", 0.0613, 0.284, 0.8163], ["H", "4c", 0.0775, 0.2126, 0.1354], ["H", "4c", 0.1023, 0.5012, 0.4607], ["H", "4c", 0.1091, 0.1496, 0.2753], ["H", "4c", 0.1092, 0.5739, 0.3261], ["H", "4c", 0.1057, 0.6346, 0.1864], ["H", "4c", 0.1235, 0.4059, 0.581], ["H", "4c", 0.1412, 0.0759, 0.4234], ["H", "4c", 0.1271, 0.3492, 0.0375], ["H", "4c", 0.1497, 0.65, 0.8962], ["H", "4c", 0.2024, 0.8648, 0.2087], ["H", "4c", 0.2133, 0.7777, 0.3477], ["H", "4c", 0.219, 0.6437, 0.4803], ["H", "4c", 0.2234, 0.9728, 0.6995], ["H", "4c", 0.2322, 0.9913, 0.8373], ["H", "4c", 0.2461, 0.1828, 0.9734], ["O", "4c", 0.1344, 0.0277, 0.5662], ["O", "4c", 0.1403, 0.7174, 0.0414], ["O", "4c", 0.1756, 0.1328, 0.9599], ["N", "4c", 0.1298, 0.5949, 0.6011], ["N", "4c", 0.1423, 0.16, 0.0245]], "relaxed_in": "r²SCAN+rVV10", "starting_structure": "a measured one from the Crystallography Open Database"}, "ground_state": {"method": "r²SCAN+rVV10", "program": "dft", "energy_above_hull_meV_per_atom": 154, "magnetic_order": "none"}, "notes_on_the_results": {"notes": ["Electrons, whose edge lies at the zone-boundary point k = (0.5, 0.5, −0.5): 2.64 mₑ along b, 79 at 2° from the normal to the ab plane and 110 at 2° from a, with a harmonic mean of 7.48. Their density-of-states mass, with all bands and valleys, is 9.00 mₑ. At the edge's own wavevector, the next band lies 0.08 eV higher. Among the states within 0.1 eV of the edge, that vertical distance falls to about 0.02 eV.", "Holes, whose edge lies at the zone-boundary point k = (1, 0, −0.5): 2.68 mₑ along b, 32.1 along a and 250 normal to the ab plane, with a harmonic mean of 7.35. Their density-of-states mass, with all bands and valleys, is 6.17 mₑ. At the edge's own wavevector, the next band lies 0.05 eV lower. Among the states within 0.1 eV of the edge, that vertical distance falls to about 0.02 eV.", "The remaining notes are on the crystal's structure and ground state.", "Its volume ends 8% smaller than in the measured structure from which it began. The calculation leaves out thermal and zero-point expansion."], "on_the_method": {"known_error": "We have no test on crystals of molecules or on bands as narrow as its electrons' and holes', whose masses depend strongly on the functional, and whose real carriers often hop as small polarons."}}, "run_times": {"this_property": ["r²SCAN+rVV10 single point with band energies, 5 runs (78 atoms, 25 k-points): from 13 s (bands at 5 k-points) to 3.0 min (bands at 320 k-points) on 16 vCPUs, summing to 7.5 min.", "BoltzTraP2, band interpolation and Boltzmann transport (78 atoms, 9 bands, 225 irreducible k-points): 3 s on 4 vCPUs (Intel Xeon).", "Together these used 2.0 vCPU-hours."]}}